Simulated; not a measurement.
{"defect": "C in place of Si (an antisite)", "place": "1.1 Å into the 4H-SiC from interface 2, the C face, (000-1), of 4H-SiC under nitrided SiO₂", "stack": "nitrided SiO₂ on the polar faces of 4H-SiC", "series": ["C on the Si site of 4H-SiC in a stack of nitrided SiO₂ on the polar faces of 4H-SiC, by its depth at interface 2, the C face, (000-1), of 4H-SiC under nitrided SiO₂"], "model": "The clean cell has 283 atoms and is 11.1 × 11.1 Å in the plane. It repeats 15 Å of 4H-SiC and 12 Å of amorphous SiO₂, with no vacuum. In the plane the 4H-SiC has r²SCAN's lattice constant (a = 3.078 Å). The film is one small, fully bonded network of about 2.3 g/cm³, which stands in for the glass. It has five N atoms near interface 1, but its band edges and permittivity are taken as the pure oxide's. Interface 1 has six Si–O and five Si–N bonds to the film, with one C adatom on three Si. Interface 2 has three C–Si and three C–O bonds to the film, with eight threefold N atoms in place of C. The cell is one of 48 networks that were annealed by switching bonds under a model of springs, with three H atoms on chosen sorts of site. The learned potential PET-MAD relaxed the lowest, and r²SCAN chose among eight for a low energy, a clean gap, a small field in the channel and a usual density. The cell was aged until 47 anneals and pushes with PET-MAD proposed nothing that r²SCAN put 0.01 eV lower. r²SCAN then relaxed its atoms and its period. A real interface has many local structures, and this is only one.", "method": "Plane-wave PAW DFT in our DFT code, with waves that fade out about a cutoff of 510 eV and end at 561, the one k-point (¼, ¼, ¼) and 0.01 eV of Gaussian smearing. The meta-GGA r²SCAN and the screened hybrid HSE06 each relaxed all the atoms, at a fixed lattice. The learned potential PET-MAD, which knows no charge, relaxed 52 starts near this site and proposed 21 forms. Rough neutral single points, and then the relaxed states' orbitals, suggested which charges could be stable with the Fermi level between about -1.6 and 4.7 eV on HSE06's scale below. No charge past ±4 was tried, nor past ±2 in a cell that differs from the clean one only by an O atom or an added H. r²SCAN relaxed the likeliest forms, and some that were built by rule, with the charge +4, +3, +2, +1, 0, −1, −2, −3 or −4. In each charge that it held, it also relaxed any new form among the lowest two that another learned potential found from those forms and 32 or more distortions. That search had two rounds, whose starts and forms are counted together, repeats included. The second had more and other distortions, and handed up to twice as many forms to r²SCAN. A state had counted only by a dangling bond that the defect had made further out, so its charge and those beside it then had two more rounds of the search from distortions. HSE06 relaxed the lowest of them and further starts, with the charge +2, +1, 0, −1, −2, −3 or −4. Each charge's lowest state was then solved again, in every functional, with a free spin and a search for lower electronic states. A charge counts only if it stays at the defect. Its periodic images are removed by this study's own solution of Komsa and Pasquarello's model, with a Gaussian charge and a fitted dipole between layers of calculated permittivity, lined up at the far atoms. As a check, HSE06 relaxed each state again in a cell of twice the area, without that search. A layer's band edges are calculated apart, in the same functional on a k-mesh, and lined up by the potential at its inner atoms. They are the bulk material's, and lack a thin layer's confinement, though a monolayer's are those of the lone sheet. A crystal's have r²SCAN's shift from spin–orbit coupling, which nothing else has, and a glass's lie in the tails of its bands. No energy has vibrations or temperature.", "known_errors": "Against 10 measured levels of dangling bonds at Si and SiC under SiO₂, HSE06 was 0.58 eV off on average (28% of the gap). That failed our check, as it did no better between like cases than predicting no change. On Si its +1/0 levels were on average 0.31 eV too low (28%), and its 0/−1 levels 0.13 eV too high (12%). On SiC those of a C adatom over a second-layer C, which may not be the measured centre, were 2.01 eV too high (62%). On the hollow site, which was tried afterwards, its +1/0 level was 0.43 eV too low (13%), and its 0/−1 level 0.92 eV too high (28%). Against 46 measured levels of main-group defects in bulk crystals, placed in the middle of such stacks' channels, HSE06 gave a value for 43, and was 0.13 eV off on average (7% of the gap). That missed our marks, but beat predicting no change between like cases. Against 24 measured levels of transition metals placed likewise, HSE06 was 0.18 eV off on average (13% of the gap). That passed our check. Against 9 measured levels in insulators, which are less surely assigned, HSE06 gave a value for 7, and was 0.54 eV off on average (8% of the insulator's calculated gap), mostly too low. That missed our marks, but beat predicting no change between like cases. Against 36 measured valence offsets at insulators, HSE06 was 0.73 eV off on average (36% of their size), mostly too low. That missed our marks, but beat predicting no change between like cases. HSE06's isotropic hyperfine couplings were a median of 22% from 9 measured ones. That missed our marks, but beat predicting no change between like cases. A 4×4 k-mesh moved r²SCAN's formation energies of seven defects by up to 0.03 eV (about 1%) in a stack on Si that is 12 Å wide, and a Si vacancy's by 0.18 eV (about 5%) in one of 11 Å. The search for forms had one round unless the method says two, and it can miss a lower one, above all in a glass. After one round, a harder search put some charge over 0.1 eV lower in r²SCAN in 18 of 70 random defects, by 0.55 eV on average (19% of those formation energies) and up to 1.3. After two, a third round did so in 8 of 50 others, by 0.47 eV on average (23% of those formation energies) and up to 1.0. A state with fewer than two unpaired electrons had our DFT code's light search for lower electronic states, and its standard one lowered none of 180 such states. In 139 defects, VASP's r²SCAN levels on the same structures differed by 0.02 eV on average (0.8% of the first layer's HSE06 gap).", "notes": ["In HSE06 these atoms have left their sites in the clean stack, by up to 2.4 Å: in charge +2, +1 and 0, C4. The energies and levels of such a charge include that rearrangement.", "In HSE06's charge +2 the defect's rebonding has left Si21 short of a bond, about 4 Å away and 1.5 Å into the 4H-SiC from interface 2, the C face, (000-1), of 4H-SiC under nitrided SiO₂. A carrier on such an atom counts as staying at the defect, but the place given and the model of the images don't follow it there. ", "A cell of twice the area moves HSE06's energy of charge +2 by -0.16 eV, so the values aren't converged to better than that.", "In charge −4 it lies 2.1 Å into the 4H-SiC from interface 2, the C face, (000-1), of 4H-SiC under nitrided SiO₂.", "At a level outside the gap of 4H-SiC, one of the two charges would in time give its carrier to those bands. It stays at the defect here, since this thin cell's gap is wider or its own atoms hold it."], "conventions": "Edges, levels and orbitals count from each functional's own valence edge of 4H-SiC, where that layer comes nearest to the defect. A formation energy has the Fermi level there, and exchanges atoms with graphite and Si. A solid element has its r²SCAN structure, a dense k-mesh, and no spin unless it's Cr, Mn, Fe, Co or Ni. Atoms keep their numbers in the clean stack. The near atoms' places count from the defect's centre, with z across the layers. Each is at its periodic image nearest that, so a bond may cross the cell's edge. An IAO charge is an atom's charge in our DFT code's intrinsic atomic orbitals. A distortion includes any shift of whole layers against each other, which so small a cell can exaggerate.", "the_site_in_the_clean_stack_in_HSE06": {"atoms": [{"atom": "Si30", "bonds_angstrom": ["N 1.792", "N 1.799", "C 1.912", "C 1.940"], "bond_angles_degrees": [103.4, 104.9, 106.0, 109.8, 113.4, 118.1], "iao_charge": 1.24}]}, "band_edges_eV": {"HSE06": {"4H-SiC": {"valence": 0.0, "conduction": 3.13}, "amorphous SiO₂": {"valence": -2.28, "conduction": 5.19}}, "HISS": {"4H-SiC": {"valence": 0.0, "conduction": 3.67}, "amorphous SiO₂": {"valence": -2.63, "conduction": 5.91}}, "TASK": {"4H-SiC": {"valence": 0.0, "conduction": 2.96}, "amorphous SiO₂": {"valence": -2.1, "conduction": 6.39}}, "r²SCAN": {"4H-SiC": {"valence": 0.0, "conduction": 2.6}, "amorphous SiO₂": {"valence": -1.85, "conduction": 4.51}}, "G₀W₀ from HSE06, in the bulk crystal, on HSE06's scale, with no like correction to the defect's levels": {"known_error": "G₀W₀'s edges aren't shown to be better than the hybrids'. It has no vertex terms or vibrations, its gap of Si is 1.41 eV, or 26% over the 1.12 measured at room temperature, and a start from r²SCAN made seven crystals' gaps 6 to 15% narrower.", "4H-SiC": {"valence": -0.68, "conduction": 3.01}}}, "lowest held charges as the Fermi level rises through the gap of 4H-SiC": {"HSE06": ["+2", "+1", "0", "−1", "−2"], "HISS": ["+2", "+1", "0", "−1", "−2"], "TASK": ["+2", "+1", "0", "−1", "−2"], "r²SCAN": ["+2", "+1", "0", "−1", "−2"]}, "charge_transition_levels": [{"charges": "+2/+1", "eV": {"HSE06": 0.8, "HISS": 1.07, "TASK": 0.4, "r²SCAN": 0.32}, "against 4H-SiC": {"in the gap": ["HSE06", "HISS", "TASK", "r²SCAN"]}, "in_HSE06": {"both_charges_can_be_the_lowest": true, "mass_weighted_distortion_angstrom_root_u": 6.1, "note": "The two charges differ in their bonds, so the distortion and any relaxation energy include that rebonding, which may have a barrier.", "from the edges of 4H-SiC, eV": {"over_valence": 0.8, "under_conduction": 2.33}, "from the edges of amorphous SiO₂, eV": {"over_valence": 3.08, "under_conduction": 4.39}, "at the fixed atoms of charge +1": {"vertical_level_eV": -0.16, "relaxation_energy_eV": 0.96}, "eV in a cell of twice the area": 0.91}}, {"charges": "+1/0", "eV": {"HSE06": 1.26, "HISS": 1.78, "TASK": 0.74, "r²SCAN": 0.85}, "against 4H-SiC": {"in the gap": ["HSE06", "HISS", "TASK", "r²SCAN"]}, "in_HSE06": {"both_charges_can_be_the_lowest": true, "mass_weighted_distortion_angstrom_root_u": 7.6, "note": "The two charges differ in their bonds, so the distortion and any relaxation energy include that rebonding, which may have a barrier.", "from the edges of 4H-SiC, eV": {"over_valence": 1.26, "under_conduction": 1.87}, "from the edges of amorphous SiO₂, eV": {"over_valence": 3.54, "under_conduction": 3.93}, "at the fixed atoms of charge +1": {"vertical_level_eV": 2.23, "relaxation_energy_eV": 0.97}, "eV in a cell of twice the area": 1.3}}, {"charges": "0/−1", "eV": {"HSE06": 1.8, "HISS": 1.8, "TASK": 1.36, "r²SCAN": 1.17}, "against 4H-SiC": {"in the gap": ["HSE06", "HISS", "TASK", "r²SCAN"]}, "in_HSE06": {"both_charges_can_be_the_lowest": true, "mass_weighted_distortion_angstrom_root_u": 7.0, "note": "The two charges differ in their bonds, so the distortion and any relaxation energy include that rebonding, which may have a barrier.", "from the edges of 4H-SiC, eV": {"over_valence": 1.8, "under_conduction": 1.34}, "from the edges of amorphous SiO₂, eV": {"over_valence": 4.08, "under_conduction": 3.39}, "at the fixed atoms of charge −1": {"vertical_level_eV": 0.47, "relaxation_energy_eV": 1.33}, "eV in a cell of twice the area": 1.83}}, {"charges": "−1/−2", "eV": {"HSE06": 2.35, "HISS": 2.76, "TASK": 2.16, "r²SCAN": 2.02}, "against 4H-SiC": {"in the gap": ["HSE06", "HISS", "TASK", "r²SCAN"]}, "in_HSE06": {"both_charges_can_be_the_lowest": true, "mass_weighted_distortion_angstrom_root_u": 1.2, "from the edges of 4H-SiC, eV": {"over_valence": 2.35, "under_conduction": 0.78}, "from the edges of amorphous SiO₂, eV": {"over_valence": 4.64, "under_conduction": 2.84}, "at the fixed atoms of charge −1": {"vertical_level_eV": 2.89, "relaxation_energy_eV": 0.53}, "at the fixed atoms of charge −2": {"vertical_level_eV": 1.84, "relaxation_energy_eV": 0.51}, "eV in a cell of twice the area": 2.29}}, {"charges": "−2/−3", "eV": {"HSE06": 4.13, "HISS": 4.42, "TASK": 3.58, "r²SCAN": 3.49}, "against 4H-SiC": {"over the conduction edge": ["HSE06", "HISS", "TASK", "r²SCAN"]}, "in_HSE06": {"both_charges_can_be_the_lowest": false, "mass_weighted_distortion_angstrom_root_u": 4.7, "note": "The two charges differ in their bonds, so the distortion and any relaxation energy include that rebonding, which may have a barrier.", "from the edges of 4H-SiC, eV": {"over_valence": 4.13, "under_conduction": -1.0}, "from the edges of amorphous SiO₂, eV": {"over_valence": 6.41, "under_conduction": 1.06}, "at the fixed atoms of charge −3": {"vertical_level_eV": 2.97, "relaxation_energy_eV": 1.16}, "eV in a cell of twice the area": 4.07}}, {"charges": "−2/−4", "eV": {"HSE06": 4.01, "HISS": 4.4, "TASK": 3.59, "r²SCAN": 3.49}, "against 4H-SiC": {"over the conduction edge": ["HSE06", "HISS", "TASK", "r²SCAN"]}, "in_HSE06": {"both_charges_can_be_the_lowest": true, "mass_weighted_distortion_angstrom_root_u": 5.1, "note": "The two charges differ in their bonds, so the distortion and any relaxation energy include that rebonding, which may have a barrier.", "from the edges of 4H-SiC, eV": {"over_valence": 4.01, "under_conduction": -0.88}, "from the edges of amorphous SiO₂, eV": {"over_valence": 6.29, "under_conduction": 1.18}, "eV in a cell of twice the area": 3.97}}, {"charges": "−3/−4", "eV": {"HSE06": 3.89, "HISS": 4.37, "TASK": 3.61, "r²SCAN": 3.48}, "against 4H-SiC": {"over the conduction edge": ["HSE06", "HISS", "TASK", "r²SCAN"]}, "in_HSE06": {"both_charges_can_be_the_lowest": false, "mass_weighted_distortion_angstrom_root_u": 1.6, "note": "The two charges differ in their bonds, so the distortion and any relaxation energy include that rebonding, which may have a barrier.", "from the edges of 4H-SiC, eV": {"over_valence": 3.89, "under_conduction": -0.76}, "from the edges of amorphous SiO₂, eV": {"over_valence": 6.17, "under_conduction": 1.3}, "at the fixed atoms of charge −4": {"vertical_level_eV": 2.95, "relaxation_energy_eV": 0.94}, "eV in a cell of twice the area": 3.88}}], "U = E(q+1) + E(q−1) − 2E(q), in eV, by q": {"+1": {"HSE06": 0.46, "HISS": 0.71, "TASK": 0.34, "r²SCAN": 0.53}, "0": {"HSE06": 0.54, "HISS": 0.02, "TASK": 0.62, "r²SCAN": 0.32}, "−1": {"HSE06": 0.56, "HISS": 0.96, "TASK": 0.8, "r²SCAN": 0.85}, "−2": {"HSE06": 1.78, "HISS": 1.67, "TASK": 1.42, "r²SCAN": 1.47}, "−3": {"HSE06": -0.24, "HISS": -0.05, "TASK": 0.04, "r²SCAN": -0.01}}, "charge_states": [{"charge": "+2", "formation_energy_eV": {"HSE06": 3.07, "HISS": 2.79, "r²SCAN": 3.93}, "in_HSE06": {"net_spin_moment_mu_B": 0, "atoms": [{"atom": "C284", "bonds_angstrom": {"N15": 1.25, "C4": 1.311}, "bond_angles_degrees": [156.7], "iao_charge": 0.22}, {"atom": "C4", "bonds_angstrom": {"C284": 1.311, "N1": 1.423, "C45": 1.546}, "bond_angles_degrees": [109.1, 119.8, 129.5], "iao_charge": 0.04, "iao_charge_in_the_clean_stack": -0.52}, {"atom": "Si18", "bonds_angstrom": {"O270": 1.668, "N14": 1.794, "C3": 1.885, "C33": 1.938}, "bond_angles_degrees": [97.2, 97.5, 101.0, 103.9, 126.0, 135.3], "iao_charge": 1.34, "iao_charge_in_the_clean_stack": 1.15}, {"atom": "Si21", "bonds_angstrom": {"N11": 1.703, "C36": 1.793, "C8": 1.866}, "bond_angles_degrees": [112.7, 118.3, 121.8], "iao_charge": 1.23, "iao_charge_in_the_clean_stack": 1.11}, {"atom": "O270", "bonds_angstrom": {"Si18": 1.668, "Si196": 1.676}, "bond_angles_degrees": [115.7], "iao_charge": -0.91, "iao_charge_in_the_clean_stack": -0.66}], "new_bonds_angstrom": {"N1–C4": 1.42, "C4–C45": 1.55, "C4–C284": 1.31, "N15–C284": 1.25, "Si18–O270": 1.67}, "broken_bonds_angstrom": {"C4–Si18": 3.87, "C4–Si21": 3.51, "C4–O270": 3.5}, "largest_move_of_a_host_atom_angstrom": {"within 5 Å": 2.44, "beyond": 0.26}, "localised_orbitals": [{"eV": 1.99, "spin": "both", "filling": 0.0, "share_on_the_near_atoms": 0.76, "largest_shares": {"C284": 0.35, "N15": 0.17}}], "included_correction_for_periodic_images_eV": 0.33, "near_atoms_angstrom": {"C4": [0.24, 0.29, 0.65], "C284": [-0.63, -0.45, 0.01], "N1": [0.76, 1.47, 0.04], "N15": [-1.75, -0.94, -0.24], "C45": [0.28, -0.14, 2.14], "Si24": [-0.6, 2.68, 0.3], "Si29": [-2.9, 0.51, 0.25], "O270": [1.14, -2.51, -1.25], "Si16": [2.43, 1.92, 0.4], "Si60": [-1.06, 1.01, 2.85], "C6": [-2.33, 2.19, -0.5], "Si28": [-1.95, -2.71, 0.35], "Si59": [-0.17, -1.95, 2.74], "C44": [-2.74, 0.48, 2.13], "C39": [-0.63, 2.71, 2.19], "Si18": [0.99, -3.47, 0.11], "Si21": [3.54, -0.87, 0.44], "N11": [3.72, 0.74, -0.07], "C33": [1.1, -3.18, 2.02], "N14": [-0.74, -3.87, -0.08], "C36": [3.22, -1.01, 2.2], "Si196": [0.68, -3.22, -2.69], "C8": [4.43, -2.28, -0.4], "C3": [2.45, -4.62, -0.25]}}, "change of HSE06's formation energy in a cell of twice the area, eV": -0.16, "higher_forms_without_the_electronic_search": {"r²SCAN": [{"eV_higher": 0.18, "net_spin_moment_mu_B": 0, "new_bonds_angstrom": {"N1–C284": 1.26, "C4–N15": 1.42, "C4–C45": 1.55, "C4–C284": 1.32, "Si18–O270": 1.67}, "broken_bonds_angstrom": {"C4–Si18": 3.43, "C4–Si21": 3.91, "C4–O270": 3.21}}, {"eV_higher": 0.25, "net_spin_moment_mu_B": 0, "new_bonds_angstrom": {"N1–C4": 1.31, "C4–C284": 1.44, "N15–C284": 1.39, "Si18–O270": 1.67, "C45–C284": 1.46}, "broken_bonds_angstrom": {"C4–Si18": 3.67, "C4–Si21": 2.54, "C4–O270": 2.97}}, {"eV_higher": 0.33, "net_spin_moment_mu_B": 0, "new_bonds_angstrom": {"N1–C4": 1.27, "C4–Si24": 1.98, "C4–C284": 1.51, "N15–C284": 1.36, "Si18–O270": 1.67, "C45–C284": 1.45}, "broken_bonds_angstrom": {"N1–Si24": 2.98, "C4–Si18": 4.51, "C4–Si21": 3.6, "C4–O270": 3.79}}, {"eV_higher": 0.82, "net_spin_moment_mu_B": 0, "new_bonds_angstrom": {"N1–C4": 1.36, "C4–C45": 1.46, "C4–C284": 1.55, "N15–C284": 1.25, "Si18–O270": 1.67, "Si29–C284": 1.88}, "broken_bonds_angstrom": {"C4–Si18": 3.99, "C4–Si21": 3.72, "C4–O270": 3.72, "N15–Si29": 2.86}}, {"eV_higher": 1.05, "net_spin_moment_mu_B": 0, "new_bonds_angstrom": {"N1–C284": 1.38, "C4–C45": 1.43, "C4–C284": 1.45, "N15–C284": 1.37, "Si18–O270": 1.67}, "broken_bonds_angstrom": {"C4–Si18": 3.08, "C4–Si21": 2.33, "C4–O270": 2.89}}, {"eV_higher": 1.26, "net_spin_moment_mu_B": 0, "new_bonds_angstrom": {"N1–C284": 1.44, "N15–C284": 1.44, "C45–C284": 1.48}}, {"eV_higher": 2.06, "net_spin_moment_mu_B": 0, "new_bonds_angstrom": {"N1–C284": 1.4, "C4–C284": 1.68, "N15–C284": 1.4}}]}}, {"charge": "+1", "formation_energy_eV": {"HSE06": 3.87, "HISS": 3.86, "r²SCAN": 4.25}, "in_HSE06": {"net_spin_moment_mu_B": 1, "atoms": [{"atom": "C284", "bonds_angstrom": {"N15": 1.44, "C4": 1.455, "C45": 1.531}, "bond_angles_degrees": [99.9, 127.9, 129.1], "iao_charge": 0.05}, {"atom": "C4", "bonds_angstrom": {"N1": 1.313, "C284": 1.455}, "bond_angles_degrees": [119.7], "iao_charge": 0.05, "iao_charge_in_the_clean_stack": -0.52}, {"atom": "Si18", "bonds_angstrom": {"O270": 1.677, "N14": 1.776, "C3": 1.888, "C33": 1.95}, "bond_angles_degrees": [95.5, 97.9, 100.5, 102.7, 126.7, 138.2], "iao_charge": 1.33, "iao_charge_in_the_clean_stack": 1.15}, {"atom": "Si21", "bonds_angstrom": {"N11": 1.745, "C36": 1.864, "C8": 1.993}, "bond_angles_degrees": [104.1, 110.1, 111.7], "iao_charge": 1.07, "iao_charge_in_the_clean_stack": 1.11}, {"atom": "O270", "bonds_angstrom": {"Si196": 1.661, "Si18": 1.677}, "bond_angles_degrees": [116.4], "iao_charge": -0.9, "iao_charge_in_the_clean_stack": -0.66}], "new_bonds_angstrom": {"N1–C4": 1.31, "C4–C284": 1.45, "N15–C284": 1.44, "Si18–O270": 1.68, "C45–C284": 1.53}, "broken_bonds_angstrom": {"C4–Si18": 3.59, "C4–Si21": 2.37, "C4–O270": 2.97}, "largest_move_of_a_host_atom_angstrom": {"within 5 Å": 1.87, "beyond": 0.27}, "hirshfeld_spins": {"C284": 0.47}, "hyperfine_couplings_MHz": [{"atom": "C284", "isotope": "C-13", "isotropic": 130.4, "principal_values": [64.7, 66.8, 259.7]}, {"atom": "Si29", "isotope": "Si-29", "isotropic": -100.2, "principal_values": [-113.0, -93.9, -93.7]}, {"atom": "Si59", "isotope": "Si-29", "isotropic": -55.5, "principal_values": [-65.4, -50.6, -50.4]}, {"atom": "N1", "isotope": "N-14", "isotropic": 19.3, "principal_values": [16.1, 16.5, 25.2]}], "localised_orbitals": [{"eV": 0.0, "spin": "up", "filling": 1.0, "share_on_the_near_atoms": 0.78, "largest_shares": {"C284": 0.34, "C45": 0.1, "N15": 0.07}}, {"eV": 2.11, "spin": "down", "filling": 0.0, "share_on_the_near_atoms": 0.79, "largest_shares": {"C284": 0.29, "C4": 0.1, "N1": 0.08, "C45": 0.05}}, {"eV": 2.55, "spin": "up", "filling": 0.0, "share_on_the_near_atoms": 0.72, "largest_shares": {"C4": 0.29, "N1": 0.13, "Si21": 0.09}}, {"eV": 2.68, "spin": "down", "filling": 0.0, "share_on_the_near_atoms": 0.72, "largest_shares": {"C4": 0.25, "N1": 0.1, "Si21": 0.09, "C284": 0.09}}], "included_correction_for_periodic_images_eV": 0.08, "near_atoms_angstrom": {"C284": [-0.17, -0.51, 0.65], "C4": [0.98, 0.16, 0.08], "N15": [-1.44, -0.82, 0.04], "N1": [0.93, 1.45, -0.16], "C45": [0.14, -0.34, 2.14], "Si24": [-0.59, 2.67, 0.28], "Si29": [-2.75, 0.45, 0.28], "O270": [1.14, -2.5, -1.24], "Si28": [-1.88, -2.53, 0.41], "Si60": [-1.08, 0.95, 2.84], "C6": [-2.29, 2.2, -0.49], "Si21": [3.17, -0.72, 0.33], "Si16": [2.58, 2.01, 0.34], "C39": [-0.6, 2.64, 2.16], "Si59": [-0.21, -2.06, 2.84], "C44": [-2.76, 0.49, 2.18], "Si18": [0.98, -3.43, 0.14], "N14": [-0.75, -3.82, -0.04], "N11": [3.8, 0.84, -0.1], "C33": [1.09, -3.2, 2.07], "C36": [3.2, -0.99, 2.18], "Si196": [0.67, -3.2, -2.67], "C8": [4.35, -2.16, -0.39], "C3": [2.44, -4.57, -0.23]}}, "change of HSE06's formation energy in a cell of twice the area, eV": -0.05, "higher_forms_without_the_electronic_search": {"HSE06": [{"eV_higher": 0.07, "net_spin_moment_mu_B": 1, "new_bonds_angstrom": {"N1–C4": 1.42, "C4–C45": 1.55, "C4–C284": 1.31, "N15–C284": 1.25, "Si18–O270": 1.67}, "broken_bonds_angstrom": {"C4–Si18": 3.85, "C4–Si21": 3.3, "C4–O270": 3.54}}], "r²SCAN": [{"eV_higher": 0.12, "net_spin_moment_mu_B": 1, "new_bonds_angstrom": {"N1–C4": 1.43, "C4–C45": 1.56, "C4–C284": 1.31, "N15–C284": 1.26, "Si18–O270": 1.67}, "broken_bonds_angstrom": {"C4–Si18": 3.83, "C4–Si21": 3.28, "C4–O270": 3.52}}, {"eV_higher": 0.48, "net_spin_moment_mu_B": 1, "new_bonds_angstrom": {"N1–C284": 1.4, "C4–C45": 1.55, "C4–C284": 1.47, "N15–C284": 1.4, "Si18–O270": 1.68}, "broken_bonds_angstrom": {"C4–Si18": 2.85, "C4–O270": 2.78}}, {"eV_higher": 1.04, "net_spin_moment_mu_B": 1, "new_bonds_angstrom": {"N1–C284": 1.44, "N15–C284": 1.44, "C45–C284": 1.5}}, {"eV_higher": 1.07, "net_spin_moment_mu_B": 1, "new_bonds_angstrom": {"C4–C45": 1.57, "C4–C284": 1.31, "N15–C284": 1.27, "Si18–O270": 1.68}, "broken_bonds_angstrom": {"C4–Si18": 3.0, "C4–Si21": 2.36, "C4–O270": 2.85}}, {"eV_higher": 1.22, "net_spin_moment_mu_B": 1, "new_bonds_angstrom": {"C4–C284": 1.54, "N15–C284": 1.42, "C45–C284": 1.53}}, {"eV_higher": 1.35, "net_spin_moment_mu_B": 1, "new_bonds_angstrom": {"N1–C284": 1.26, "C4–C45": 1.61, "C4–C284": 1.29, "Si18–O270": 1.68}, "broken_bonds_angstrom": {"C4–Si18": 2.89, "C4–O270": 2.81}}, {"eV_higher": 1.68, "net_spin_moment_mu_B": 1, "new_bonds_angstrom": {"N1–C284": 1.43, "C4–C284": 1.6, "C45–C284": 1.52}}]}}, {"charge": "0", "formation_energy_eV": {"HSE06": 5.14, "HISS": 5.64, "r²SCAN": 5.1}, "in_HSE06": {"net_spin_moment_mu_B": 0, "atoms": [{"atom": "C284", "bonds_angstrom": {"N1": 1.403, "N15": 1.409, "C4": 1.491}, "bond_angles_degrees": [114.8, 115.4, 128.9], "iao_charge": 0.37}, {"atom": "C4", "bonds_angstrom": {"C284": 1.491, "C45": 1.682, "Si21": 2.108, "Si18": 2.177}, "bond_angles_degrees": [89.4, 91.1, 111.7, 118.3, 122.0, 126.8], "iao_charge": -0.46, "iao_charge_in_the_clean_stack": -0.52}, {"atom": "O270", "bonds_angstrom": {"Si196": 1.608, "Si18": 1.734}, "bond_angles_degrees": [126.0], "iao_charge": -0.94, "iao_charge_in_the_clean_stack": -0.66}], "new_bonds_angstrom": {"N1–C284": 1.4, "C4–C45": 1.68, "C4–C284": 1.49, "N15–C284": 1.41, "Si18–O270": 1.73}, "broken_bonds_angstrom": {"C4–O270": 2.62}, "largest_move_of_a_host_atom_angstrom": {"within 5 Å": 1.28, "beyond": 0.26}, "included_correction_for_periodic_images_eV": 0.0, "near_atoms_angstrom": {"C284": [0.0, 0.0, 0.0], "N1": [0.45, 1.32, -0.15], "N15": [-1.31, -0.51, -0.14], "C4": [0.98, -0.93, 0.63], "C45": [0.45, -0.44, 2.15], "Si24": [-0.68, 2.71, 0.25], "Si29": [-2.78, 0.57, 0.21], "Si16": [2.33, 1.86, 0.34], "Si28": [-1.79, -2.41, 0.37], "Si60": [-0.96, 0.89, 2.72], "O270": [1.2, -2.51, -1.45], "Si18": [1.0, -3.06, 0.18], "Si21": [3.08, -0.84, 0.48], "C6": [-2.4, 2.3, -0.51], "C44": [-2.71, 0.49, 2.12], "C39": [-0.61, 2.67, 2.14], "Si59": [-0.12, -2.07, 2.87], "Si196": [0.64, -3.24, -2.77]}}, "change of HSE06's formation energy in a cell of twice the area, eV": -0.01, "higher_forms_without_the_electronic_search": {"r²SCAN": [{"eV_higher": 0.08, "net_spin_moment_mu_B": 0, "new_bonds_angstrom": {"N1–C4": 1.5, "C4–C45": 1.65, "C4–C284": 1.46, "N15–C284": 1.35, "Si18–O270": 1.7}, "broken_bonds_angstrom": {"C4–Si18": 3.25, "C4–Si21": 2.49, "C4–O270": 3.23}}, {"eV_higher": 0.18, "net_spin_moment_mu_B": 0, "new_bonds_angstrom": {"N1–C4": 1.34, "C4–C284": 1.46, "N15–C284": 1.52, "Si18–O270": 1.71, "C45–C284": 1.69}, "broken_bonds_angstrom": {"C4–Si18": 3.25, "C4–O270": 2.98}}, {"eV_higher": 0.41, "net_spin_moment_mu_B": 0, "new_bonds_angstrom": {"N1–C284": 1.66, "C4–C284": 1.7, "N15–C284": 1.59, "C45–C284": 1.64}}, {"eV_higher": 0.5, "net_spin_moment_mu_B": 2, "new_bonds_angstrom": {"N1–C4": 1.47, "C4–C45": 1.57, "C4–C284": 1.33, "N15–C284": 1.35, "Si18–O270": 1.67}, "broken_bonds_angstrom": {"C4–Si18": 3.8, "C4–Si21": 3.31, "C4–O270": 3.5}}, {"eV_higher": 0.65, "net_spin_moment_mu_B": 0, "new_bonds_angstrom": {"N1–C284": 1.26, "C4–C45": 1.62, "C4–C284": 1.29, "Si18–O270": 1.68}, "broken_bonds_angstrom": {"C4–Si18": 2.89, "C4–O270": 2.82}}, {"eV_higher": 0.69, "net_spin_moment_mu_B": 0, "new_bonds_angstrom": {"N1–C284": 1.43, "C4–C284": 1.44, "Si18–O270": 1.71, "C45–C284": 1.51}, "broken_bonds_angstrom": {"C4–O270": 2.38}}, {"eV_higher": 0.78, "net_spin_moment_mu_B": 0, "new_bonds_angstrom": {"C4–C45": 1.59, "C4–C284": 1.3, "N15–C284": 1.28, "Si18–O270": 1.69}, "broken_bonds_angstrom": {"C4–Si18": 2.81, "C4–O270": 2.77}}]}}, {"charge": "−1", "formation_energy_eV": {"HSE06": 6.93, "HISS": 7.45, "r²SCAN": 6.27}, "in_HSE06": {"net_spin_moment_mu_B": 1, "atoms": [{"atom": "C284", "bonds_angstrom": {"C4": 1.42, "N1": 1.435, "C45": 1.499}, "bond_angles_degrees": [113.6, 120.5, 121.8], "iao_charge": 0.26}, {"atom": "C4", "bonds_angstrom": {"C284": 1.42, "Si21": 1.874, "Si18": 2.065}, "bond_angles_degrees": [107.6, 113.4, 132.2], "iao_charge": -0.46, "iao_charge_in_the_clean_stack": -0.52}, {"atom": "O270", "bonds_angstrom": {"Si196": 1.588, "Si18": 1.723}, "bond_angles_degrees": [128.0], "iao_charge": -0.93, "iao_charge_in_the_clean_stack": -0.66}], "new_bonds_angstrom": {"N1–C284": 1.43, "C4–C284": 1.42, "Si18–O270": 1.72, "C45–C284": 1.5}, "broken_bonds_angstrom": {"C4–O270": 2.43}, "largest_move_of_a_host_atom_angstrom": {"within 5 Å": 0.73, "beyond": 0.43}, "hirshfeld_spins": {"C4": 0.55}, "hyperfine_couplings_MHz": [{"atom": "C4", "isotope": "C-13", "isotropic": 104.0, "principal_values": [37.9, 39.3, 234.7]}, {"atom": "C33", "isotope": "C-13", "isotropic": 26.1, "principal_values": [21.3, 21.8, 35.1]}, {"atom": "C45", "isotope": "C-13", "isotropic": 20.2, "principal_values": [15.9, 16.9, 27.8]}, {"atom": "C284", "isotope": "C-13", "isotropic": -17.7, "principal_values": [-25.7, -21.7, -5.7]}], "localised_orbitals": [{"eV": 2.71, "spin": "down", "filling": 0.0, "share_on_the_near_atoms": 0.8, "largest_shares": {"C4": 0.28, "C284": 0.2, "N1": 0.07, "Si21": 0.04}}, {"eV": 3.63, "spin": "up", "filling": 0.0, "share_on_the_near_atoms": 0.73, "largest_shares": {"C284": 0.26, "C4": 0.12, "N1": 0.05, "C45": 0.05}}], "included_correction_for_periodic_images_eV": 0.11, "near_atoms_angstrom": {"C284": [0.67, 0.01, 0.7], "N1": [0.75, 1.31, 0.1], "C4": [1.43, -1.07, 0.17], "N15": [-1.77, -0.86, -0.22], "C45": [0.27, -0.18, 2.13], "Si24": [-0.59, 2.63, 0.34], "Si29": [-2.78, 0.39, 0.21], "Si28": [-1.9, -2.44, 0.3], "Si16": [2.45, 1.91, 0.39], "Si60": [-1.05, 1.0, 2.81], "C6": [-2.32, 2.19, -0.46], "Si18": [1.04, -3.1, 0.02], "O270": [1.23, -2.68, -1.64], "Si59": [-0.16, -1.97, 2.76], "Si21": [3.28, -0.86, 0.39], "C44": [-2.74, 0.51, 2.17], "C39": [-0.62, 2.72, 2.22], "Si196": [0.6, -3.4, -2.9]}}, "change of HSE06's formation energy in a cell of twice the area, eV": 0.02, "higher_forms_without_the_electronic_search": {"r²SCAN": [{"eV_higher": 0.54, "net_spin_moment_mu_B": 1, "new_bonds_angstrom": {"C4–C284": 1.45, "N15–C284": 1.49, "Si18–O270": 1.72, "C45–C284": 1.51}, "broken_bonds_angstrom": {"C4–O270": 2.47}}, {"eV_higher": 0.89, "net_spin_moment_mu_B": 1, "new_bonds_angstrom": {"N1–C284": 1.49, "C4–C284": 1.4, "N15–C284": 1.53, "Si18–O270": 1.74}, "broken_bonds_angstrom": {"C4–O270": 2.46}}, {"eV_higher": 1.19, "net_spin_moment_mu_B": 1, "new_bonds_angstrom": {"C4–C284": 1.59, "N15–C284": 1.49, "C45–C284": 1.57}}, {"eV_higher": 1.4, "net_spin_moment_mu_B": 1, "new_bonds_angstrom": {"N1–C284": 1.52, "C4–C45": 1.71, "C4–C284": 1.49, "N15–C284": 1.55, "Si18–O270": 1.74}, "broken_bonds_angstrom": {"C4–O270": 2.63}}, {"eV_higher": 1.47, "net_spin_moment_mu_B": 1, "new_bonds_angstrom": {"N1–C284": 1.33, "C4–C45": 1.75, "C4–C284": 1.42, "Si18–O270": 1.72}, "broken_bonds_angstrom": {"C4–O270": 2.65}}, {"eV_higher": 1.61, "net_spin_moment_mu_B": 1, "new_bonds_angstrom": {"C4–C45": 1.57, "C4–C284": 1.34, "N15–C284": 1.39, "Si18–O270": 1.7}, "broken_bonds_angstrom": {"C4–Si18": 2.7, "C4–O270": 2.86}}]}}, {"charge": "−2", "formation_energy_eV": {"HSE06": 9.29, "HISS": 10.2, "r²SCAN": 8.29}, "in_HSE06": {"net_spin_moment_mu_B": 0, "atoms": [{"atom": "C284", "bonds_angstrom": {"C4": 1.378, "N1": 1.507, "C45": 1.528}, "bond_angles_degrees": [117.5, 117.9, 121.2], "iao_charge": 0.16}, {"atom": "C4", "bonds_angstrom": {"C284": 1.378, "Si21": 1.817, "Si18": 2.027}, "bond_angles_degrees": [107.7, 113.0, 130.1], "iao_charge": -0.63, "iao_charge_in_the_clean_stack": -0.52}, {"atom": "O270", "bonds_angstrom": {"Si196": 1.575, "Si18": 1.745}, "bond_angles_degrees": [130.4], "iao_charge": -0.93, "iao_charge_in_the_clean_stack": -0.66}], "new_bonds_angstrom": {"N1–C284": 1.51, "C4–C284": 1.38, "Si18–O270": 1.74, "C45–C284": 1.53}, "broken_bonds_angstrom": {"C4–O270": 2.43}, "largest_move_of_a_host_atom_angstrom": {"within 5 Å": 0.74, "beyond": 0.46}, "localised_orbitals": [{"eV": 1.98, "spin": "both", "filling": 1.0, "share_on_the_near_atoms": 0.84, "largest_shares": {"C4": 0.38, "C284": 0.12, "N1": 0.06}}], "included_correction_for_periodic_images_eV": 0.39, "near_atoms_angstrom": {"C284": [0.72, -0.02, 0.67], "N1": [0.79, 1.38, 0.12], "C4": [1.45, -1.05, 0.12], "N15": [-1.84, -0.87, -0.24], "C45": [0.25, -0.19, 2.12], "Si24": [-0.55, 2.61, 0.34], "Si29": [-2.79, 0.39, 0.21], "Si28": [-1.91, -2.44, 0.3], "Si16": [2.44, 1.93, 0.41], "Si60": [-1.06, 0.99, 2.8], "C6": [-2.31, 2.19, -0.45], "Si18": [1.07, -3.04, 0.07], "Si21": [3.24, -0.84, 0.31], "Si59": [-0.16, -1.97, 2.75], "O270": [1.25, -2.71, -1.64], "C44": [-2.75, 0.52, 2.17], "C39": [-0.62, 2.72, 2.22], "Si196": [0.59, -3.41, -2.89]}}, "change of HSE06's formation energy in a cell of twice the area, eV": -0.04, "higher_forms_without_the_electronic_search": {"HSE06": [{"eV_higher": 0.37, "net_spin_moment_mu_B": 0, "new_bonds_angstrom": {"C4–C284": 1.27, "Si18–O270": 1.72, "C45–C284": 1.4}, "broken_bonds_angstrom": {"C4–O270": 2.45}}], "r²SCAN": [{"eV_higher": 0.18, "net_spin_moment_mu_B": 0, "new_bonds_angstrom": {"C4–C284": 1.28, "Si18–O270": 1.72, "C45–C284": 1.4}, "broken_bonds_angstrom": {"C4–O270": 2.46}}, {"eV_higher": 0.44, "net_spin_moment_mu_B": 0, "new_bonds_angstrom": {"C4–C284": 1.39, "N15–C284": 1.57, "Si18–O270": 1.68, "C45–C284": 1.52}, "broken_bonds_angstrom": {"C4–O270": 2.68, "Si18–C33": 2.7}}, {"eV_higher": 1.09, "net_spin_moment_mu_B": 0, "new_bonds_angstrom": {"N1–C284": 1.33, "C4–C284": 1.27, "Si18–O270": 1.73}, "broken_bonds_angstrom": {"C4–O270": 2.4}}, {"eV_higher": 1.22, "net_spin_moment_mu_B": 0, "new_bonds_angstrom": {"N1–Si21": 1.76, "N1–C284": 1.38, "C4–C33": 1.56, "C4–C284": 1.41, "Si18–O270": 1.64, "C45–C284": 1.5}, "broken_bonds_angstrom": {"N1–Si24": 3.48, "C4–Si21": 2.64, "C4–O270": 2.9, "Si18–C33": 2.72}}, {"eV_higher": 2.11, "net_spin_moment_mu_B": 0, "new_bonds_angstrom": {"C4–C284": 1.65, "N15–C284": 1.55, "C45–C284": 1.61}}, {"eV_higher": 2.26, "net_spin_moment_mu_B": 0, "new_bonds_angstrom": {"N1–C284": 1.55, "C4–C284": 1.68, "C45–C284": 1.6}}]}}, {"charge": "−3", "formation_energy_eV": {"HSE06": 13.42, "HISS": 14.63, "r²SCAN": 11.79}, "in_HSE06": {"net_spin_moment_mu_B": 1, "atoms": [{"atom": "C284", "bonds_angstrom": {"C4": 1.303, "C45": 1.427}, "bond_angles_degrees": [145.7], "iao_charge": -0.01}, {"atom": "C4", "bonds_angstrom": {"C284": 1.303, "Si21": 1.848, "Si18": 1.88}, "bond_angles_degrees": [101.1, 118.7, 129.7], "iao_charge": -0.6, "iao_charge_in_the_clean_stack": -0.52}, {"atom": "O270", "bonds_angstrom": {"Si196": 1.568, "Si18": 1.72}, "bond_angles_degrees": [128.6], "iao_charge": -0.94, "iao_charge_in_the_clean_stack": -0.66}, {"atom": "Si18", "bonds_angstrom": {"O270": 1.72, "N14": 1.824, "C4": 1.88, "C3": 1.941}, "bond_angles_degrees": [89.1, 89.4, 102.0, 118.8, 119.7, 120.4], "iao_charge": 1.29, "iao_charge_in_the_clean_stack": 1.15}, {"atom": "C33", "bonds_angstrom": {"Si58": 1.825, "Si59": 1.838, "Si51": 1.842}, "bond_angles_degrees": [109.3, 110.8, 111.4], "iao_charge": -1.12, "iao_charge_in_the_clean_stack": -1.08}], "new_bonds_angstrom": {"C4–C284": 1.3, "Si18–O270": 1.72, "C45–C284": 1.43}, "broken_bonds_angstrom": {"C4–O270": 2.54, "Si18–C33": 2.42}, "largest_move_of_a_host_atom_angstrom": {"within 5 Å": 0.86, "beyond": 0.68}, "hirshfeld_spins": {"C284": 0.37, "C45": 0.07, "Si52": 0.06, "Si21": 0.06}, "hyperfine_couplings_MHz": [{"atom": "Si18", "isotope": "Si-29", "isotropic": -223.3, "principal_values": [-242.7, -213.9, -213.4]}, {"atom": "C284", "isotope": "C-13", "isotropic": 117.2, "principal_values": [64.7, 77.3, 209.5]}, {"atom": "Si21", "isotope": "Si-29", "isotropic": -148.8, "principal_values": [-160.2, -143.9, -142.2]}, {"atom": "C4", "isotope": "C-13", "isotropic": -22.8, "principal_values": [-35.9, -21.4, -11.0]}], "localised_orbitals": [{"eV": 1.89, "spin": "up", "filling": 1.0, "share_on_the_near_atoms": 0.72, "largest_shares": {"N1": 0.25, "C4": 0.14, "C33": 0.14, "C284": 0.08}}, {"eV": 1.97, "spin": "down", "filling": 1.0, "share_on_the_near_atoms": 0.73, "largest_shares": {"N1": 0.26, "C4": 0.16, "C33": 0.14, "C284": 0.07}}, {"eV": 3.19, "spin": "up", "filling": 1.0, "share_on_the_near_atoms": 0.8, "largest_shares": {"C284": 0.29, "C4": 0.09, "C45": 0.08, "N1": 0.05}}], "included_correction_for_periodic_images_eV": 0.82, "near_atoms_angstrom": {"C284": [0.89, -0.48, 0.98], "N1": [0.77, 1.83, -0.21], "C4": [1.48, -1.34, 0.19], "N15": [-1.84, -0.84, -0.23], "C45": [0.28, -0.28, 2.25], "Si24": [-0.54, 2.72, 0.26], "Si29": [-2.79, 0.42, 0.22], "Si16": [2.33, 1.96, 0.36], "Si28": [-1.9, -2.41, 0.31], "Si60": [-1.03, 0.99, 2.77], "C6": [-2.35, 2.22, -0.45], "Si18": [1.06, -3.14, -0.15], "Si21": [3.25, -0.86, 0.42], "Si59": [-0.17, -2.04, 2.84], "C44": [-2.74, 0.52, 2.18], "C39": [-0.62, 2.73, 2.19], "O270": [1.3, -2.85, -1.83], "N14": [-0.69, -3.66, -0.11], "C33": [1.12, -3.22, 2.26], "Si196": [0.54, -3.48, -3.05], "Si51": [2.79, -2.72, 2.85], "C3": [2.46, -4.48, -0.21], "Si58": [0.69, -4.9, 2.83]}}, "change of HSE06's formation energy in a cell of twice the area, eV": -0.11, "higher_forms_without_the_electronic_search": {"r²SCAN": [{"eV_higher": 0.62, "net_spin_moment_mu_B": 1, "new_bonds_angstrom": {"N1–C284": 1.4, "C4–C284": 1.34, "Si18–O270": 1.74}, "broken_bonds_angstrom": {"C4–O270": 2.51, "Si18–C33": 2.29}}]}}, {"charge": "−4", "formation_energy_eV": {"HSE06": 17.31, "HISS": 19.0, "r²SCAN": 15.27}, "in_HSE06": {"net_spin_moment_mu_B": 0, "atoms": [{"atom": "C284", "bonds_angstrom": {"C4": 1.345, "C45": 1.496, "Si52": 2.016}, "bond_angles_degrees": [63.3, 128.6, 132.4], "iao_charge": -0.26}, {"atom": "C4", "bonds_angstrom": {"C284": 1.345, "Si21": 1.819, "Si18": 1.846}, "bond_angles_degrees": [88.8, 119.9, 140.1], "iao_charge": -0.65, "iao_charge_in_the_clean_stack": -0.52}, {"atom": "O270", "bonds_angstrom": {"Si196": 1.563, "Si18": 1.732}, "bond_angles_degrees": [128.4], "iao_charge": -0.94, "iao_charge_in_the_clean_stack": -0.66}, {"atom": "Si18", "bonds_angstrom": {"O270": 1.732, "N14": 1.83, "C4": 1.846, "C3": 1.958}, "bond_angles_degrees": [88.2, 91.1, 101.9, 118.2, 120.0, 120.5], "iao_charge": 1.27, "iao_charge_in_the_clean_stack": 1.15}, {"atom": "C33", "bonds_angstrom": {"Si58": 1.815, "Si59": 1.836, "Si51": 1.839}, "bond_angles_degrees": [110.4, 111.7, 112.1], "iao_charge": -1.13, "iao_charge_in_the_clean_stack": -1.08}], "new_bonds_angstrom": {"C4–C284": 1.35, "Si18–O270": 1.73, "C45–C284": 1.5, "Si52–C284": 2.02}, "broken_bonds_angstrom": {"C4–O270": 2.56, "Si18–C33": 2.44}, "largest_move_of_a_host_atom_angstrom": {"within 5 Å": 0.87, "beyond": 0.7}, "localised_orbitals": [{"eV": 2.59, "spin": "both", "filling": 1.0, "share_on_the_near_atoms": 0.78, "largest_shares": {"N1": 0.3, "C4": 0.18, "C33": 0.1, "C284": 0.08}}, {"eV": 3.17, "spin": "both", "filling": 1.0, "share_on_the_near_atoms": 0.79, "largest_shares": {"C284": 0.24, "C4": 0.1, "C45": 0.09, "N1": 0.06}}], "included_correction_for_periodic_images_eV": 1.39, "near_atoms_angstrom": {"C284": [1.13, -0.34, 1.03], "C4": [1.48, -1.34, 0.21], "N1": [0.75, 1.87, -0.27], "N15": [-1.85, -0.85, -0.24], "C45": [0.25, -0.29, 2.24], "Si24": [-0.54, 2.74, 0.25], "Si29": [-2.79, 0.42, 0.23], "Si16": [2.29, 1.87, 0.39], "Si28": [-1.9, -2.4, 0.31], "Si60": [-1.01, 0.97, 2.75], "C6": [-2.36, 2.23, -0.44], "Si18": [1.05, -3.1, -0.15], "Si21": [3.22, -0.87, 0.44], "Si52": [2.0, 0.24, 2.75], "Si59": [-0.16, -2.02, 2.82], "C44": [-2.74, 0.52, 2.19], "C39": [-0.62, 2.73, 2.19], "O270": [1.31, -2.86, -1.85], "N14": [-0.69, -3.65, -0.11], "C33": [1.12, -3.22, 2.29], "Si196": [0.54, -3.49, -3.05], "Si51": [2.8, -2.71, 2.85], "C3": [2.45, -4.47, -0.2], "Si58": [0.69, -4.89, 2.83]}}, "change of HSE06's formation energy in a cell of twice the area, eV": -0.12}], "to_add_to_HSE06's_formation_energies_eV": {"with Si from 4H-SiC that is in equilibrium with the element C": -0.55, "with C from 4H-SiC that is in equilibrium with the element Si": 0.55}, "charges_tried_and_not_held": {"r²SCAN": {"+4": "a hole lay in the stack's own filled states, wholly or in part", "+3": "a hole lay in the stack's own filled states, wholly or in part"}}, "agreement_of_the_functionals": {"formation_energies_of_one_sign": "7 of 7"}, "run_times": ["r²SCAN relaxation in our DFT code, 18 runs (283 atoms): 42 to 568 s each on 16 vCPUs (AMD EPYC, AMD EPYC 9755, Intel Xeon, Intel Xeon 6975P-C).", "search of the defect's forms with the learned potential PET-MAD, 2 runs (283 atoms): 318 to 530 s each on 16 vCPUs (Intel Xeon).", "r²SCAN single point with a search for lower states in our DFT code (283 atoms): 96 s on 16 vCPUs (AMD EPYC).", "r²SCAN rough single points on the proposed forms in our DFT code, 6 runs (283 atoms): 35 to 285 s each on 16 vCPUs (AMD EPYC, AMD EPYC 9755, Intel Xeon, Intel Xeon 6975P-C).", "relaxations with a learned potential, and not DFT, 17 runs (283 atoms): 4 to 17 s each on one shared H100.", "r²SCAN relaxation in our DFT code, 50 runs (283 atoms): 10 to 44 s each on one H100.", "r²SCAN single point with a search for lower states in our DFT code, 11 runs (283 atoms): 13 to 21 s each on one H100.", "HSE06 relaxation in our DFT code (283 atoms): 272 s on 16 vCPUs (AMD EPYC).", "HSE06 single point with a search for lower states in our DFT code, 16 runs (283 atoms): 31 to 93 s each on one H100.", "HSE06 relaxation in our DFT code, 17 runs (283 to 566 atoms): 14 to 78 s each on one H100.", "HISS single point with a search for lower states in our DFT code, 7 runs (283 atoms): 47 to 67 s each on one H100.", "HISS single point with a search for lower states in our DFT code (283 atoms): 56 s on one H200.", "TASK single point with a search for lower states in our DFT code, 7 runs (283 atoms): 11 to 23 s each on one H100.", "TASK single point with a search for lower states in our DFT code (283 atoms): 86 s on 16 vCPUs (AMD EPYC).", "HSE06 relaxation in our DFT code (566 atoms): 36 s on one H200."]}